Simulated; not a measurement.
{"formula": "Rb8I3BrCl4", "space_group": "R-3m", "property": "spin–orbit splittings at the band edges", "method": {"name": "r²SCAN with spin–orbit coupling", "program": "dft", "known_error": "In our tests on 11 semiconductors with no atom heavier than tellurium, r²SCAN's split-off energies were typically 5% under the measured ones (in Carrier and Wei, arXiv:cond-mat/0403409), while its gaps are usually too narrow, and its spin splittings have had only one test against measurement (Sakano et al., arXiv:1205.3005)."}, "notes": ["The bands, and so the gap, were made self-consistent with spin–orbit coupling, with no atom moved.", "The crystal has an inversion, which with time reversal keeps every level twofold, so no band's spins are split.", "The remaining notes are on the crystal's structure and ground state.", "The gap of a halide in r²SCAN+rVV10 is typically 25 to 35% too narrow, by our tests.", "With spin–orbit coupling a gap in r²SCAN+rVV10 is usually too narrow, so it needn't be nearer the real one than the gap without."], "values": {"r²SCAN_gap_without_the_coupling_eV": 4.51, "r²SCAN_gap_with_the_coupling_eV": 4.23, "valence_top_at": "Γ", "conduction_bottom_at": "Γ", "valence_spin_splitting_meV": 0, "valence_spin_splitting_coefficient_α_eV_Å": 0, "conduction_spin_splitting_meV": 0, "conduction_spin_splitting_coefficient_α_eV_Å": 0}, "structure": {"cell": {"a": 9.696, "c": 23.849}, "sites": [["Rb", "6c", 0, 0, 0.2603], ["Rb", "18h", 0.1628, 0.8372, 0.5913], ["I", "9d", 0.5, 0, 0.5], ["Br", "3b", 0, 0, 0.5], ["Cl", "3a", 0, 0, 0], ["Cl", "9e", 0.5, 0, 0]], "relaxed_in": "r²SCAN+rVV10", "starting_structure": "a calculated one from the Alexandria database"}, "ground_state": {"method": "r²SCAN+rVV10", "program": "dft", "energy_above_hull_meV_per_atom": 18, "magnetic_order": "none"}, "notes_on_the_results": {"notes": ["Without the coupling, neither edge is a threefold level that lies clear of the other bands, so no split-off energy is given."]}, "run_times": {"this_property": ["r²SCAN single point, 2 runs (16 atoms): 11 s (16 k-points) and 25 s (4×4×4 k-mesh) on 4 vCPUs (Intel Xeon).", "r²SCAN single point with band energies (16 atoms, 16 k-points, bands at 26 k-points): 7 s on 16 vCPUs (Intel Xeon).", "r²SCAN single point with band energies (16 atoms, 16 k-points, bands at 3 k-points): 10 s on 4 vCPUs (Intel Xeon).", "r²SCAN+SOC single point with band energies (16 atoms, 16 k-points, with a search for the band edges over many further k-points): 15 s on 16 vCPUs (Intel Xeon).", "Together these used 8.9 vCPU-minutes."]}}